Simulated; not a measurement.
{"formula": "Mg4RuIrSn2", "space_group": "P-6m2", "property": "Bader charges", "method": {"name": "r²SCAN, with Bader's analysis of the density", "program": "our DFT code", "known_error": "In our tests on over 100 crystals, our DFT code's and VASP's mean charges of an element differed by 0.01 e in the median, and by about 0.3 e at most, in perchlorates, where our DFT code's match a calculation with all the electrons."}, "notes": ["Sites are numbered by element in the order of the structure's list, and are given only where an element's atoms differ by 0.05 e or more.", "A Bader charge is not an oxidation state: in a salt it's usually smaller, and in an alloy it also counts how the atoms share the space.", "Our own script averages the atoms' charges, and gives any maximum of the density on a bond between two like atoms of a non-metal or metalloid to those atoms.", "Electrons between the atoms, as in an electride, count as an atom's unless the density has a maximum there.", "The values leave out spin–orbit coupling."], "values": {"mean_charges_e": {"Mg": 1.53, "Ru": -2.63, "Ir": -2.93, "Sn": -0.28}, "charges_of_unlike_sites_e": {"Sn1": -0.5, "Sn2": -0.05}, "mean_basin_volumes_Å3": {"Mg": 6.7, "Ru": 36.0, "Ir": 37.6, "Sn": 26.7}}, "structure": {"cell": {"a": 4.543, "c": 8.613}, "sites": [["Mg", "2g", 0, 0, 0.3261], ["Mg", "2h", "1/3", "2/3", 0.1735], ["Ru", "1a", 0, 0, 0], ["Ir", "1d", "1/3", "2/3", 0.5], ["Sn", "1e", "2/3", "1/3", 0], ["Sn", "1f", "2/3", "1/3", 0.5]], "relaxed_in": "r²SCAN", "starting_structure": "a calculated one from the Open Quantum Materials Database"}, "ground_state": {"method": "r²SCAN", "program": "our DFT code", "energy_above_hull_meV_per_atom": 21, "magnetic_order": "none"}, "run_times": {"this_property": ["Our DFT code, r²SCAN single point with Bader charges (8 atoms, 726 k-points): 30 s on 4 vCPUs (AMD EPYC)."]}}